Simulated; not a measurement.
{"formula": "GdPt", "space_group": "Pnma", "property": "relaxed structure and ground state", "method": {"name": "BLYP", "program": "dft", "in_general": "The crystal is relaxed with density functional theory in a plane-wave PAW code, using BLYP, a GGA functional, with spin. DFT starts from a learned potential's guess (PET-MAD or PET-OMat) where that lies near the starting structure, and from the starting structure too where the guess goes far. A few collinear magnetic orders are tried wherever a moment survives, and the relaxation keeps the starting symmetry unless such an order lowers it. All this is at 0 K, for perfectly ordered crystals, without zero-point energy, spin–orbit coupling, a Hubbard U or long-range dispersion forces."}, "caution": "Some of these results are doubtful; see the notes after them.", "structure": {"cell": {"a": 7.411, "b": 4.537, "c": 5.763}, "sites": [["Gd", "4c", 0.1818, 0.25, 0.1441], ["Pt", "4c", 0.0484, 0.25, 0.6622]], "relaxed_in": "BLYP", "starting_structure": "a measured one from the Crystallography Open Database", "before_relaxation": {"space_group": "Pnma", "cell": {"a": 7.164, "b": 4.458, "c": 5.574}, "sites": [["Gd", "4c", 0.185, 0.25, 0.144], ["Pt", "4c", 0.04, 0.25, 0.653]]}}, "values": {"volume_Å3_per_atom": 24.22, "density_g_per_cm3": 12.08, "formation_energy_eV_per_atom": -1.415, "band_gap_eV": 0.0, "magnetic_order": "antiferromagnetic", "net_spin_moment_μB_per_formula_unit": 0.0, "largest_atomic_spin_moment_μB": 6.92}, "measured": ["Measured at an unlisted temperature: a = 7.164 Å, b = 4.458 Å and c = 5.574 Å (Acta Crystallographica 14, 946, 1961; COD 2310168). The relaxed volume is 8.8% larger. In the measured cell, the relaxed fractional coordinates put every atom within 0.08 Å of its measured place."], "notes_on_the_results": {"notes": ["Relaxed GdPt: space group Pnma, 8 atoms in the primitive cell, 24.22 Å³ per atom, 12.08 g/cm³", "Neighbours: Gd has 7 Pt at 2.95 to 3.24 Å and 8 Gd (4 at 3.80, 2 at 3.89 and 2 at 3.90 Å). Pt has 7 Gd at 2.95 to 3.24 Å and 2 Pt at 3.03 Å.", "Formation energy: −1.415 eV per atom, from hcp Gd (space group P6_3/mmc, antiferromagnetic in BLYP, unlike the real metal) and fcc Pt (space group Fm-3m).", "Magnetism: undecided, since the lowest states are too close to rank with confidence. One has a net moment of 3.5 μB per formula unit, and the results here are for another, which is antiferromagnetic, with no net moment. Spins are opposed in all of the Gd–Gd pairs at 3.80 Å and in half at 3.90 Å. The spins form alternating (010) layers, 2.3 Å apart. The moments within atomic spheres, whose radii are about 0.4 of each atom's shortest bond and so grow with it, are Gd ±6.92 μB.", "This is the lowest state found from 13 collinear starts. On the structure relaxed from parallel spins, rougher runs with fewer k-points give the states these energies in meV per Gd, by the share of Gd–Gd pairs that are opposed: half at 3.80 Å, half at 5.41 Å and all at 5.76 Å, −1.6; half at 3.80 Å, half at 5.41 Å and none at 5.76 Å, −1.5; this order (all at 3.80 Å, all at 5.41 Å and none at 5.76 Å), −1.5; all at 3.80 Å, none at 5.41 Å and none at 5.76 Å, −1.1; parallel, 0. With the full k-points, and relaxed only where that promised a gain, this state lies 2.2 meV per Gd below parallel spins. Relaxing this order promised next to no gain, so its structure is the one to which the parallel start relaxed. The order that is lowest in the list has no final run to set against this one, so the pattern of the opposed spins is in doubt. The list leaves out further states, from −1.1 up.", "Band gap (BLYP): none, so it is a metal. The density of states at the Fermi level, averaged over about 0.1 eV, is 0.76 per eV per atom."], "on_the_method": {"caveats": ["Relaxing this order promised next to no gain, so its structure is the one to which the parallel start relaxed. The order that is lowest in the list has no final run to set against this one, so the pattern of the opposed spins is in doubt."]}}, "run_times": {"this_calculation": ["BLYP single point, 11 runs (8 atoms, spin-polarised): from 8 s (48 k-points) to 43 s (480 k-points) on 4 vCPUs, summing to 3.6 min.", "BLYP single point, 9 runs (spin-polarised): from 8 s (16 atoms, 105 k-points, light settings) to 42 s (8 atoms, 480 k-points) on 16 vCPUs, summing to 2.8 min.", "BLYP relaxation (8 atoms, 200 k-points, spin-polarised, 7 steps): 23 s on 16 vCPUs (AMD EPYC).", "BLYP single point with band energies (8 atoms, 480 k-points, bands at 212 k-points, spin-polarised): 24 s on 16 vCPUs (AMD EPYC).", "Together these used 71 vCPU-minutes."]}}